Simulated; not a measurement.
{"formula": "Fe3SnGe", "space_group": "R-3m", "property": "electric field gradients and quadrupole couplings", "method": {"name": "r²SCAN", "program": "dft", "known_error": "In our tests on 74 crystals, none a known magnet or with a U, 83 quadrupole couplings lay typically 10% from the measured ones, but small ones can be far off, and in four salts with nearly degenerate d orbitals Fe's Mössbauer splittings were mostly 1.6 to 3 times too large."}, "notes": ["The gradients are for atoms at rest. Vzz is the tensor's principal value of largest size. A coupling is the size of eQVzz/h, for the isotope's tabulated quadrupole moment Q (Stone, IAEA, INDC(NDS)-0833, 2021).", "Spin–orbit coupling is left out, which can move the gradients at and beside Sn. In our tests it moved some heavy elements' by next to nothing, and Bi's in Bi₂Se₃ by over half.", "The gradients are those of the magnetic state, whose order, uneven filling of the orbitals or slight distortion can give a site a gradient or an asymmetry that the structure's symmetry forbids. Where it makes a site's atoms differ, the largest is given. An NQR line leaves out the hyperfine field of that order, which would split it.", "The remaining notes are on the crystal's structure and ground state.", "r²SCAN puts the magnetic metals Cr, Fe and Co too low in energy beside many of their compounds, so one that has been made can seem unstable, most of all where that element is among its competing phases. r²SCAN puts grey tin, the reference for Sn, about 0.1 eV per atom too far below white tin, the metal (against the real difference in Mehl et al., arXiv:2010.07168). So a metal's formation energy can be about 0.1 eV too high for each Sn atom, as our fit to measured intermetallics also finds, with a wide scatter. That changes its energy above the hull only where elemental Sn is a competing phase.", "r²SCAN can give a metal moments that are too large, or that the real one lacks, and can choose the wrong order."], "caution": "Some of these results are doubtful; see the notes after them.", "values": {"sites": {"Fe": {"Vzz_1e21_V_per_m2": -5.83, "asymmetry": 0.29}, "Sn": {"Vzz_1e21_V_per_m2": -18.9, "asymmetry": 0.0}, "Ge": {"Vzz_1e21_V_per_m2": 7.53, "asymmetry": 0.0, "Vzz_axis": "along c", "isotope": "73Ge", "quadrupole_coupling_size_MHz": 35.7, "highest_NQR_line_MHz": 5.95}}}, "structure": {"cell": {"a": 5.101, "c": 20.355}, "sites": [["Fe", "18h", 0.1634, 0.8366, 0.4462], ["Sn", "6c", 0, 0, 0.3317], ["Ge", "6c", 0, 0, 0.116]], "relaxed_in": "r²SCAN", "starting_structure": "a calculated one, made by putting other elements into a structure from the Materials Project or the Crystallography Open Database and relaxing it with the learned potential PET-OMat"}, "ground_state": {"method": "r²SCAN", "program": "dft", "energy_above_hull_meV_per_atom": 66, "magnetic_order": "ferromagnetic"}, "notes_on_the_results": {"notes": ["By Löwdin's projections, Ge's p orbital along the axis of Vzz holds 0.97 electrons, and the two across it 1.11 each on average. These counts move charge from anions to cations, so they compare only between sites with like neighbours, and to about 0.03 electron. In our tests an imbalance of under 0.2 electron followed the gradient poorly.", "At Fe and Sn, a coarser mesh of k-points may change the gradient by up to a quarter, or by 0.04 × 10²¹ V/m² where it is small."]}, "run_times": {"this_property": ["r²SCAN single point with electric field gradients, 2 runs (10 atoms, spin-polarised): 42 s (1,372 k-points) and 58 s (2,560 k-points) on 16 vCPUs (AMD EPYC).", "r²SCAN single point (10 atoms, 784 k-points, spin-polarised): 25 s on 16 vCPUs (AMD EPYC).", "Together these used 33 vCPU-minutes."]}}